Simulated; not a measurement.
{"formula": "CsKB2Br8", "space_group": "P-3", "property": "relaxed structure and formation energy", "method": {"name": "r²SCAN+rVV10", "program": "dft"}, "notes": ["The hull is built from a list of measured and predicted phases of these elements, in the same method. Most of those were relaxed by a learned potential and then loosely by DFT, which in a few left the potential's cell as it was.", "A label such as Br1 counts that element's sites, in the structure's order.", "Our list of phases has no other structure of this formula, so none was compared.", "The gap of a halide in r²SCAN+rVV10 is typically 25 to 35% too narrow, by our tests."], "structure": {"cell": {"a": 6.569, "c": 10.022}, "sites": [["Cs", "1a", 0, 0, 0], ["K", "1b", 0, 0, 0.5], ["B", "2d", "1/3", "2/3", 0.2299], ["Br", "2d", "1/3", "2/3", 0.0289], ["Br", "6g", 0.0213, 0.4, 0.296]], "relaxed_in": "r²SCAN+rVV10", "before_relaxation": {"source": "a calculated one from the Alexandria database", "space_group": "P-3", "cell": {"a": 6.769, "c": 10.832}, "sites": [["Cs", "1a", 0, 0, 0], ["K", "1b", 0, 0, 0.5], ["B", "2d", "1/3", "2/3", 0.238], ["Br", "2d", "1/3", "2/3", 0.0499], ["Br", "6g", 0.031, 0.403, 0.2981]]}}, "values": {"formation_energy_eV_per_atom": -1.082, "energy_above_hull_meV_per_atom": 9, "cohesive_energy_eV_per_atom": 3.26, "band_gap_eV": 5.33, "gap_is_direct": true, "least_direct_gap_eV": 5.33, "density_g_per_cm3": 3.69, "volume_Å3_per_atom": 31.21, "magnetic_order": "none", "dimensions_of_bonding": 3, "is_polar": false, "nearest_neighbours_Å": {"B–Br": 2.01, "K–Br": 3.28, "Cs–Br": 3.8}, "neighbours": {"Cs": "12 Br (6 at 3.80 and 6 at 3.92 Å) [CsBr₁₂ cuboctahedron]", "K": "6 Br at 3.28 Å [KBr₆ octahedron, angles 85 to 95°]", "B": "4 Br (1 at 2.01 and 3 at 2.03 Å)", "Br1": "1 B at 2.01 Å and 3 Cs at 3.80 Å", "Br2": "1 B at 2.03 Å, 1 K at 3.28 Å and 1 Cs at 3.92 Å"}, "lowest_mixture_of_other_formulas": [{"formula": "CsBBr4", "space_group": "P2_1/c", "share_of_atoms": 0.5, "formation_energy_eV_per_atom": -1.124, "structure_is_by_analogy": true}, {"formula": "KBBr4", "space_group": "R3c", "share_of_atoms": 0.5, "formation_energy_eV_per_atom": -1.06, "structure_is_by_analogy": true}], "energy_above_that_mixture_meV_per_atom": 9}, "notes_on_the_results": {"notes": ["DFT reaches this structure both by itself and after a learned potential has taken the relaxation's first steps. No distortion of lower symmetry was looked for, except any that an order of spins or orbitals brings, so the crystal may be unstable against one.", "The formation energy is relative to bcc Cs, bcc K, α-rhombohedral B and solid Br₂.", "The relaxed crystal is itself among the listed phases, one from Alexandria.", "No moments survive from a start with parallel spins.", "The band gap is direct, at Γ."], "on_the_method": {"known_error": "On compounds with a large volume per atom in our tests, it missed measured formation enthalpies by 0.06 eV per atom and volumes by 1.7% on average. Its competing phases and elements may have used any of our builds. Put on one zero, their energies agreed within 0.13 meV per atom in nine of ten, but about one magnetic run in fifty ended in another state."}}, "run_times": {"relaxation_and_ground_state": ["The learned potential PET-MAD, first guess at the structure, which DFT may not use (12 atoms): 15 s on 4 vCPUs (Intel Xeon).", "r²SCAN+rVV10 single point, 2 runs (12 atoms, 24 k-points, spin-polarised): 7 to 8 s each on 4 vCPUs (Intel Xeon).", "r²SCAN+rVV10 single point (12 atoms, 150 k-points): 6 s on 16 vCPUs (Intel Xeon).", "r²SCAN+rVV10 relaxation (12 atoms, 24 k-points, 6 steps): 7 s on 16 vCPUs (Intel Xeon).", "r²SCAN+rVV10 relaxation, 2 runs (12 atoms, 18 k-points): 4 s (2 steps) and 8 s (6 steps) on 4 vCPUs (Intel Xeon).", "r²SCAN+rVV10 single point with band energies, 2 runs (12 atoms, 24 k-points): 7 s (bands at 50 k-points) and 7 s (bands at 46 k-points) on 16 vCPUs (Intel Xeon).", "r²SCAN+rVV10 single point with band energies (12 atoms, 24 k-points, bands at 21 k-points): 8 s on 4 vCPUs (Intel Xeon).", "Together these used 11 vCPU-minutes."]}}